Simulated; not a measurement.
{"molecule": "TiCpF", "what": "How (cyclopentadienyl)fluorotitanium ionises, takes up an electron and breaks into ions, in the gas", "formula": "C5H5FTi", "ligands": {"Cp": "cyclopentadienyl"}, "about": "Each species is calculated as one molecule in vacuum, in its lowest form found. Molecules are chosen to fill series, and some have never been made.", "series": ["The ions of MCpF, in the gas", "The ions of TiFX, in the gas", "The ions of TiCpX, in the gas", "The ions of TiCp₂₋ₙFₙ, in the gas", "The ions of TiCpFₙ, in the gas", "Ions by the loss of Cp from MCpF, in the gas", "Ions by the loss of X from TiFX, in the gas", "Ions by the loss of Cp from TiCpX, in the gas", "Ions by the loss of Cp from TiCpFₙ, in the gas", "Ions by the loss of F from MCpF, in the gas", "Ions by the loss of F from TiFX, in the gas", "Ions by the loss of X from TiCpX, in the gas", "Ions by the loss of F from TiCpFₙ, in the gas"], "method": {"program": "PySCF 2.15.1, with density fitting. Our own code converges most of its orbitals, by direct minimisation, moves the atoms, and does some of its sums in a faster order.", "structures": "Relaxed in ωB97X-D3(BJ) and def2-TZVP (def2-SVP on C and H past 12 atoms), with core potentials beyond Kr, and with diffuse s and p functions for an anion. Differences of its forces gave the harmonic vibrations. Hirshfeld's charges and spins rest on spherical, spin-restricted Hartree–Fock atoms in their ground configurations, with fractional fillings.", "search": "A neutral's shapes, conformers and spins were searched with the learned potential OrbMol-v2, and then with DFT. Each ion was relaxed in its likely spins, first in def2-SVP, from the neutral's structure, from forms that the potential proposed and, with up to 8 atoms, from stretched and bent ones. It's the lowest form that any start reached, even if its bonds changed. Other isomers weren't searched for, and may lie lower.", "energies": "Differences of single points on those structures, with all electrons and scalar relativity (X2C), in x2c-TZVPPall with diffuse s, p and d functions (on H, x2c-TZVPall with a diffuse s). Each electronic state is the lowest found in ωB97X-D3(BJ), and the other methods start from it. Open shells are unrestricted, and so is a singlet where that was found to lower it. The main method is ωB97M-V, whose VV10 term is added after convergence, and B2GP-PLYP is a double hybrid. Each species has the spin that is lowest in ωB97M-V, unless all three other functionals put another lower. PBE0, and r²SCAN more so, tend to spread a hole or an extra electron too widely, which makes such ions too stable. An anion counts only if it holds its electron, in ωB97M-V and at its own structure, since the energy of one that doesn't depends on the basis.", "CCSD(T)": "On BHandHLYP's determinant of the same state, in x2c-QZVPPall with diffuse s to f functions (on H, x2c-TZVPPall with diffuse s and p). The empty orbitals are cut to the natural ones with fillings over about 10⁻⁴, and MP2 adds the rest. The valence is correlated, with the outer core of groups 1 to 12 and the filled d shell of groups 13 and 14. It isn't extrapolated to a complete basis.", "shared_terms": "Every method's value includes the same spin–orbit shift, from two-component X2C with Boettger's screening, in a split-valence basis, with 30% exact and 70% non-collinear Slater exchange, whose spin part is scaled where a transition metal's spin would otherwise change. In tests that scaling itself lowered a state by up to 0.14 eV (2% of an ionisation energy), and which states had it isn't recorded. The shift can also miss much of a degenerate level's lowering, which matters most in small radicals of heavy metals. Adiabatic values and thresholds are for 0 K, with the same unscaled zero-point energies. Vertical ones have none. An affinity is positive where the anion lies below the neutral.", "neutrals_whose_search_was_refined_in_PBE0-D3(BJ)_in_dft": ["TiF", "Cp"]}, "checks_against_measurements": ["On 24 measured vertical ionisation energies of transition metals' compounds (d⁰ and d¹⁰ halides and oxides, metallocenes and two carbonyls), ωB97M-V is off by a mean of 0.22 eV (2.3%), which passes the limit of 5% that was set beforehand, as do its trends. It had no case like this one, so this counts as unchecked.", "On 23 measured adiabatic ionisation energies of transition metals' compounds (small oxides, carbonyls, Cp compounds and three monofluorides), ωB97M-V is off by a mean of 0.22 eV (2.9%), which passes the limit of 5% that was set beforehand, as do its trends. It had no case like this one, so this counts as unchecked.", "On 36 measured adiabatic electron affinities of transition metals' compounds (mostly oxides and carbonyls, with only two halides), ωB97M-V is off by a mean of 0.20 eV (9.8%), which passes the limit of 12% that was set beforehand, as do its trends. It had no case like this one, so this counts as unchecked.", "On 14 measured vertical detachment energies (two thirds of them of metal halides' closed-shell anions), ωB97M-V is off by a mean of 0.13 eV (2.7%), but that is too few to judge. It gave no value for 1 more. Its mean signed error is -2.0%, and its largest is 0.22 eV. Its differences between related molecules are 17% off, and 5 of the 5 that are clearly not zero have the right sign. The other methods' mean errors are PBE0-D3(BJ) 11.1% on 14, r²SCAN-D4 15.0% on 14, B2GP-PLYP-D3(BJ) 5.4% on 14, CCSD(T) 1.2% on 14.", "On 16 measured thresholds of dissociative ionisation (of halomethanes, three hydrides and three carbonyls), ωB97M-V is off by a mean of 0.25 eV (2.1%), which passes the limit of 3% that was set beforehand, as do its trends. It had no case like this one, so this counts as unchecked.", "Vertical affinities and the other thresholds have no check of their own."], "check_of_the_search": "120 of these molecules, of up to 25 atoms, were drawn at random and calculated again from other starts, with twice the search. Of 63 main-group ones, 59 kept their ionisation energies and adiabatic affinity within 0.05 eV (about 0.5% of an ionisation energy), and in 1 a value changed by over 0.2 eV or only one search found the ion. Of 57 with a transition metal, 54 kept their ionisation energies and adiabatic affinity within 0.05 eV (about 0.5% of an ionisation energy), and in none a value changed by over 0.2 eV or only one search found the ion.", "check_in_a_second_code": "Psi4 1.11 repeated ωB97M-V's single points for 56 small molecules drawn at random, from its own first guess and with no search for the electronic state. Of 99 adiabatic ionisation energies and affinities, 88 agree within 0.02 eV (about 0.2% of an ionisation energy, or 1% of an affinity), and 9 differ by over 0.1 eV. In 8 of those Psi4's total energies are the higher, as they would be if it stopped in a higher state. The median difference is 0.3 meV. ", "doubts": ["Some of these results are doubtful; see the notes after them."], "ionisation": {"vertical_ionisation_energy": {"eV": {"ωB97M-V": 6.55, "PBE0-D3(BJ)": 6.56, "r²SCAN-D4": 6.55, "B2GP-PLYP-D3(BJ)": 6.54, "CCSD(T)": 6.61}, "agreement": "They agree on its sign, and span 0.07 eV (1% of ωB97M-V's).", "of_which_eV": {"spin–orbit": 0.0}}, "adiabatic_ionisation_energy": {"eV": {"ωB97M-V": 6.42, "PBE0-D3(BJ)": 6.41, "r²SCAN-D4": 6.42, "B2GP-PLYP-D3(BJ)": 6.42, "CCSD(T)": 6.46}, "agreement": "They agree on its sign, and span 0.05 eV (1% of ωB97M-V's).", "of_which_eV": {"zero-point": 0.03, "spin–orbit": 0.0}}, "the_ion's_relaxation_from_the_neutral's_structure_in_ωB97M-V_eV": -0.16, "the_orbital_that_is_emptied_in_ωB97M-V": {"percent_on": {"Ti 3d": 64, "Ti 4s": 29}, "rms_radius_Å": 1.4, "without_that_electron_it_is_a": "doublet"}}, "attachment": {"vertical_electron_affinity": {"eV": {"ωB97M-V": 0.22, "PBE0-D3(BJ)": 0.44, "r²SCAN-D4": 0.52, "B2GP-PLYP-D3(BJ)": 0.22, "CCSD(T)": 0.35}, "agreement": "They agree on its sign, and span 0.30 eV (136% of ωB97M-V's).", "of_which_eV": {"spin–orbit": 0.0}}, "adiabatic_electron_affinity": {"eV": {"ωB97M-V": 0.28, "PBE0-D3(BJ)": 0.49, "r²SCAN-D4": 0.56, "B2GP-PLYP-D3(BJ)": 0.3, "CCSD(T)": 0.39}, "agreement": "They agree on its sign, and span 0.28 eV (100% of ωB97M-V's).", "of_which_eV": {"zero-point": 0.05, "spin–orbit": 0.0}}, "anion's_vertical_detachment_energy": {"eV": {"ωB97M-V": 0.28, "PBE0-D3(BJ)": 0.5, "r²SCAN-D4": 0.58, "B2GP-PLYP-D3(BJ)": 0.3, "CCSD(T)": 0.41}, "agreement": "They agree on its sign, and span 0.30 eV (107% of ωB97M-V's).", "of_which_eV": {"spin–orbit": 0.0}}, "the_ion's_relaxation_from_the_neutral's_structure_in_ωB97M-V_eV": -0.02, "the_extra_electron's_orbital_in_the_relaxed_anion_in_ωB97M-V": {"percent_on": {"Ti 3d": 87, "C 2p": 9}, "rms_radius_Å": 1.4, "without_that_electron_it_is_a": "triplet"}}, "breaking": {"a_threshold_is": "The least energy that an electron has to bring, for two parts at rest in their lowest forms. An ion can appear later than that, since no barrier or rate of breaking is calculated, and attachment happens only at the molecule's resonances, which aren't calculated either. A negative threshold means that the step gives out energy. To break a bond into neutrals or an ion pair, an electron usually has to excite the molecule first, which can take several eV more than the energy given. Only the breaks that are listed were calculated, and another, such as one within a ligand or the loss of H2 or HX, may need less.", "breaks": [{"parts": [{"species": "TiF", "name": "titanium monofluoride", "spins": {"TiF": "quartet", "TiF⁺": "triplet", "TiF⁻": "triplet"}, "in_ωB97M-V_eV": {"adiabatic ionisation energy": 6.82, "adiabatic electron affinity": 0.97}}, {"species": "Cp", "name": "cyclopentadienyl radical", "spins": {"Cp": "doublet", "Cp⁺": "triplet", "Cp⁻": "singlet"}, "in_ωB97M-V_eV": {"adiabatic ionisation energy": 8.32, "adiabatic electron affinity": 1.78}}], "thresholds": [{"bond dissociation energy at 0 K": "TiCpF → TiF + Cp", "eV": {"ωB97M-V": 4.39, "PBE0-D3(BJ)": 4.33, "r²SCAN-D4": 4.29, "B2GP-PLYP-D3(BJ)": 4.53, "CCSD(T)": 4.7}, "agreement": "They agree on its sign, and span 0.41 eV (9% of ωB97M-V's).", "of_which_eV": {"zero-point": -0.15, "spin–orbit": 0.0}}, {"dissociative ionisation": "e⁻ + TiCpF → TiF⁺ + Cp + 2 e⁻", "eV": {"ωB97M-V": 11.22, "PBE0-D3(BJ)": 11.34, "r²SCAN-D4": 11.42, "B2GP-PLYP-D3(BJ)": 11.42, "CCSD(T)": 11.62}, "agreement": "They agree on its sign, and span 0.40 eV (4% of ωB97M-V's).", "of_which_eV": {"zero-point": -0.15, "spin–orbit": 0.0}, "dissociation_energy_of_TiCpF⁺_into_these_in_ωB97M-V_eV": 4.79}, {"dissociative ionisation": "e⁻ + TiCpF → TiF + Cp⁺ + 2 e⁻", "eV": {"ωB97M-V": 12.71, "PBE0-D3(BJ)": 12.58, "r²SCAN-D4": 12.48, "B2GP-PLYP-D3(BJ)": 12.72, "CCSD(T)": 13.09}, "agreement": "They agree on its sign, and span 0.61 eV (5% of ωB97M-V's).", "of_which_eV": {"zero-point": -0.07, "spin–orbit": 0.0}, "dissociation_energy_of_TiCpF⁺_into_these_in_ωB97M-V_eV": 6.29}, {"dissociative attachment": "e⁻ + TiCpF → TiF⁻ + Cp", "eV": {"ωB97M-V": 3.43, "PBE0-D3(BJ)": 3.53, "r²SCAN-D4": 3.56, "B2GP-PLYP-D3(BJ)": 3.62, "CCSD(T)": 3.61}, "agreement": "They agree on its sign, and span 0.19 eV (6% of ωB97M-V's).", "of_which_eV": {"zero-point": -0.16, "spin–orbit": 0.0}, "dissociation_energy_of_TiCpF⁻_into_these_in_ωB97M-V_eV": 3.71}, {"dissociative attachment": "e⁻ + TiCpF → TiF + Cp⁻", "eV": {"ωB97M-V": 2.61, "PBE0-D3(BJ)": 2.6, "r²SCAN-D4": 2.6, "B2GP-PLYP-D3(BJ)": 2.69, "CCSD(T)": 2.89}, "agreement": "They agree on its sign, and span 0.29 eV (11% of ωB97M-V's).", "of_which_eV": {"zero-point": -0.15, "spin–orbit": 0.0}, "dissociation_energy_of_TiCpF⁻_into_these_in_ωB97M-V_eV": 2.89}, {"ion pair": "e⁻ + TiCpF → TiF⁺ + Cp⁻ + e⁻", "eV": {"ωB97M-V": 9.44, "PBE0-D3(BJ)": 9.6, "r²SCAN-D4": 9.73, "B2GP-PLYP-D3(BJ)": 9.58, "CCSD(T)": 9.81}, "agreement": "They agree on its sign, and span 0.37 eV (4% of ωB97M-V's).", "of_which_eV": {"zero-point": -0.14, "spin–orbit": 0.0}}]}, {"parts": [{"species": "TiCp", "name": "(cyclopentadienyl)titanium", "spins": {"TiCp": "quartet", "TiCp⁺": "triplet", "TiCp⁻": "triplet"}, "in_ωB97M-V_eV": {"adiabatic ionisation energy": 5.41, "adiabatic electron affinity": 0.54}}, {"species": "F", "name": "fluorine atom", "spins": {"F": "doublet", "F⁺": "triplet", "F⁻": "singlet"}, "in_ωB97M-V_eV": {"adiabatic ionisation energy": 17.43, "adiabatic electron affinity": 3.34}}], "thresholds": [{"bond dissociation energy at 0 K": "TiCpF → TiCp + F", "eV": {"ωB97M-V": 6.75, "PBE0-D3(BJ)": 6.6, "r²SCAN-D4": 6.79, "B2GP-PLYP-D3(BJ)": 6.74, "CCSD(T)": 6.8}, "agreement": "They agree on its sign, and span 0.20 eV (3% of ωB97M-V's).", "of_which_eV": {"zero-point": -0.05, "spin–orbit": 0.0}}, {"dissociative ionisation": "e⁻ + TiCpF → TiCp⁺ + F + 2 e⁻", "eV": {"ωB97M-V": 12.16, "PBE0-D3(BJ)": 12.1, "r²SCAN-D4": 12.32, "B2GP-PLYP-D3(BJ)": 12.26, "CCSD(T)": 12.38}, "agreement": "They agree on its sign, and span 0.28 eV (2% of ωB97M-V's).", "of_which_eV": {"zero-point": -0.04, "spin–orbit": 0.0}, "dissociation_energy_of_TiCpF⁺_into_these_in_ωB97M-V_eV": 5.74}, {"dissociative ionisation": "e⁻ + TiCpF → TiCp + F⁺ + 2 e⁻", "eV": {"ωB97M-V": 24.18, "PBE0-D3(BJ)": 24.03, "r²SCAN-D4": 24.31, "B2GP-PLYP-D3(BJ)": 24.11, "CCSD(T)": 24.12}, "agreement": "They agree on its sign, and span 0.28 eV (1% of ωB97M-V's).", "of_which_eV": {"zero-point": -0.05, "spin–orbit": 0.0}, "dissociation_energy_of_TiCpF⁺_into_these_in_ωB97M-V_eV": 17.76}, {"dissociative attachment": "e⁻ + TiCpF → TiCp⁻ + F", "eV": {"ωB97M-V": 6.21, "PBE0-D3(BJ)": 6.27, "r²SCAN-D4": 6.4, "B2GP-PLYP-D3(BJ)": 6.3, "CCSD(T)": 6.21}, "agreement": "They agree on its sign, and span 0.19 eV (3% of ωB97M-V's).", "of_which_eV": {"zero-point": -0.08, "spin–orbit": 0.0}, "dissociation_energy_of_TiCpF⁻_into_these_in_ωB97M-V_eV": 6.5}, {"dissociative attachment": "e⁻ + TiCpF → TiCp + F⁻", "eV": {"ωB97M-V": 3.42, "PBE0-D3(BJ)": 3.38, "r²SCAN-D4": 3.5, "B2GP-PLYP-D3(BJ)": 3.38, "CCSD(T)": 3.45}, "agreement": "They agree on its sign, and span 0.12 eV (4% of ωB97M-V's).", "of_which_eV": {"zero-point": -0.05, "spin–orbit": 0.0}, "dissociation_energy_of_TiCpF⁻_into_these_in_ωB97M-V_eV": 3.7}, {"ion pair": "e⁻ + TiCpF → TiCp⁺ + F⁻ + e⁻", "eV": {"ωB97M-V": 8.83, "PBE0-D3(BJ)": 8.88, "r²SCAN-D4": 9.03, "B2GP-PLYP-D3(BJ)": 8.91, "CCSD(T)": 9.03}, "agreement": "They agree on its sign, and span 0.20 eV (2% of ωB97M-V's).", "of_which_eV": {"zero-point": -0.04, "spin–orbit": 0.0}}]}], "notes": ["In ωB97M-V the lowest dissociative ionisation here is e⁻ + TiCpF → TiF⁺ + Cp + 2 e⁻, at 11.22 eV. It's the lowest in the other methods too.", "In ωB97M-V the lowest dissociative attachment here is e⁻ + TiCpF → TiF + Cp⁻, at 2.61 eV. It's the lowest in the other methods too."]}, "structures": [{"species": "TiCpF", "spin": "triplet", "⟨S²⟩_in_ωB97M-V": 2.0, "spins_relaxed": ["singlet", "triplet"], "electronic_energies_of_other_low_spins_over_this_one_eV": {"singlet": {"ωB97M-V": 0.25, "PBE0-D3(BJ)": 0.28, "r²SCAN-D4": 0.3, "B2GP-PLYP-D3(BJ)": 0.32, "note": "This is a mixture of spins (⟨S²⟩ is 0.87 in ωB97M-V), so the pure singlet's gap may differ much. It's probably about twice as large."}}, "starts_relaxed": {"by the learned potential": 50, "by DFT": 2}, "in_ωB97X-D3(BJ)": {"parts": [{"part": "Ti", "count": 1, "Hirshfeld_charge_e": 0.44, "Hirshfeld_spin": 1.8}, {"part": "Cp", "count": 1, "distances_Å": {"Ti–C": [2.326, 2.33, 2.363, 2.369, 2.389]}, "Hirshfeld_charge_e": -0.11, "Hirshfeld_spin": 0.18}, {"part": "F", "count": 1, "distances_Å": {"Ti–F": 1.849}, "Hirshfeld_charge_e": -0.33, "Hirshfeld_spin": 0.02}], "angles_degrees": {"Cp–Ti–F": [176]}, "zero_point_energy_eV": 2.332, "atoms_Å": "Ti 0.000 0.000 0.000; C -0.627 -0.244 2.230; C -1.651 0.481 1.566; C -2.249 -0.382 0.615; C -1.598 -1.633 0.697; C -0.596 -1.552 1.688; H 0.008 0.129 3.021; H -1.937 1.505 1.760; H -3.062 -0.129 -0.051; H -1.816 -2.500 0.088; H 0.074 -2.347 1.983; F 1.237 0.716 -1.172"}}, {"species": "TiCpF⁺", "spin": "doublet", "⟨S²⟩_in_ωB97M-V": 0.75, "spins_relaxed": ["doublet", "quartet"], "starts_relaxed": {"by the learned potential": 22, "by DFT": 3}, "in_ωB97X-D3(BJ)": {"parts": [{"part": "Ti", "count": 1, "Hirshfeld_charge_e": 0.89, "Hirshfeld_spin": 0.97}, {"part": "Cp", "count": 1, "distances_Å": {"Ti–C": [2.264, 2.265, 2.3, 2.302, 2.325]}, "Hirshfeld_charge_e": 0.33, "Hirshfeld_spin": 0.04}, {"part": "F", "count": 1, "distances_Å": {"Ti–F": 1.756}, "Hirshfeld_charge_e": -0.22, "Hirshfeld_spin": -0.01}], "angles_degrees": {"Cp–Ti–F": [178]}, "zero_point_energy_eV": 2.363, "atoms_Å": "Ti 0.000 0.000 0.000; C -1.688 -0.196 1.550; C -1.427 -1.498 1.059; C -0.091 -1.835 1.387; C 0.480 -0.738 2.087; C -0.511 0.279 2.188; H -2.620 0.346 1.449; H -2.120 -2.119 0.506; H 0.411 -2.760 1.136; H 1.487 -0.688 2.479; H -0.391 1.239 2.671; F 0.627 0.741 -1.463"}}, {"species": "TiCpF⁻", "spin": "quartet", "⟨S²⟩_in_ωB97M-V": 3.75, "spins_relaxed": ["doublet", "quartet"], "electronic_energies_of_other_low_spins_over_this_one_eV": {"doublet": {"ωB97M-V": 0.11, "PBE0-D3(BJ)": 0.31, "r²SCAN-D4": 0.31, "B2GP-PLYP-D3(BJ)": 0.27, "note": "This is a mixture of spins (⟨S²⟩ is 1.42 in ωB97M-V), so the pure doublet's gap may differ much."}}, "starts_relaxed": {"by the learned potential": 36, "by DFT": 4}, "in_ωB97X-D3(BJ)": {"parts": [{"part": "Ti", "count": 1, "Hirshfeld_charge_e": -0.05, "Hirshfeld_spin": 2.5}, {"part": "Cp", "count": 1, "distances_Å": {"Ti–C": [2.375, 2.376, 2.377, 2.379, 2.379]}, "Hirshfeld_charge_e": -0.56, "Hirshfeld_spin": 0.48}, {"part": "F", "count": 1, "distances_Å": {"Ti–F": 1.898}, "Hirshfeld_charge_e": -0.4, "Hirshfeld_spin": 0.02}], "angles_degrees": {"Cp–Ti–F": [179]}, "zero_point_energy_eV": 2.287, "atoms_Å": "Ti 0.000 0.000 0.000; C -0.646 -0.259 2.273; C -1.677 0.465 1.622; C -2.258 -0.382 0.643; C -1.585 -1.630 0.689; C -0.589 -1.554 1.696; H -0.015 0.110 3.069; H -1.970 1.483 1.835; H -3.071 -0.122 -0.020; H -1.796 -2.489 0.067; H 0.093 -2.345 1.977; F 1.272 0.586 -1.281"}}], "notes_on_the_results": {"doubts": ["ωB97M-V is 0.41 eV from CCSD(T) for e⁻ + TiCpF → TiF⁺ + Cp + 2 e⁻ (and over 0.35 eV for 2 more thresholds), so the main value is unsure.", "The doublet of TiCpF⁻ lies too close to its quartet to be sure of its spin.", "The doublet of TiCp lies too close to its quartet to be sure of its spin.", "The methods disagree on the spin of TiCp⁻: the quintet is lower in PBE0-D3(BJ) and r²SCAN-D4, by up to 0.15 eV. The relaxed TiCp⁻ is taken as the triplet in every method.", "In r²SCAN-D4, TiCp⁻ slid away from the electronic state that it started in."]}, "run_times": ["search over shapes, conformers and spins, with the learned potential OrbMol-v2, 2 runs (11 to 12 atoms): 21 to 44 s each on 4 vCPUs (AMD EPYC, Intel Xeon).", "ωB97X-D3(BJ) relaxations of a neutral species, with its vibrations, and its single points in four functionals and with spin–orbit coupling, and its ions at that structure, its Hartree–Fock orbitals and its dipole in small fields, in PySCF, 2 runs (11 to 12 atoms): 1,520 to 3,027 s each on 8 vCPUs (AMD EPYC).", "CCSD(T) in a quadruple-zeta basis, in PySCF, 12 runs (11 to 12 atoms): 770 to 5,580 s each on 16 vCPUs (AMD EPYC, Intel Xeon).", "search over the ions' shapes, conformers and spins, with the learned potential OrbMol-v2, 3 runs (10 to 12 atoms): 28 to 45 s each on 4 vCPUs (AMD EPYC).", "ωB97X-D3(BJ) relaxations of a cation, with its vibrations, and its single points in four functionals and with spin–orbit coupling, in PySCF, 2 runs (11 to 12 atoms): 994 to 1,068 s each on 8 vCPUs (AMD EPYC).", "ωB97X-D3(BJ) relaxations of an anion, with its vibrations, and its single points in four functionals and with spin–orbit coupling, in PySCF, 2 runs (11 to 12 atoms): 1,884 to 2,276 s each on 8 vCPUs (Intel Xeon).", "ωB97X-D3(BJ) relaxations of a neutral species, with its vibrations, and its single points in four functionals and with spin–orbit coupling, and its ions at that structure, its Hartree–Fock orbitals and its dipole in small fields, in PySCF, 3 runs (1 to 10 atoms): 14 to 519 s each on 4 vCPUs (AMD EPYC).", "CCSD(T) in a quadruple-zeta basis, in PySCF, 6 runs (1 to 2 atoms): 7 to 119 s each on 4 vCPUs (AMD EPYC, Intel Xeon).", "ωB97X-D3(BJ) relaxations of a cation, with its vibrations, and its single points in four functionals and with spin–orbit coupling, in PySCF, 3 runs (1 to 10 atoms): 10 to 537 s each on 4 vCPUs (AMD EPYC).", "ωB97X-D3(BJ) relaxations of an anion, with its vibrations, and its single points in four functionals and with spin–orbit coupling, in PySCF, 3 runs (1 to 10 atoms): 13 to 441 s each on 4 vCPUs (AMD EPYC).", "CCSD(T) in a quadruple-zeta basis, in PySCF, 3 runs (10 atoms): 145 to 487 s each on 8 vCPUs (AMD EPYC, Intel Xeon)."]}